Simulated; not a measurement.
{"formula": "Mn5Fe", "space_group": "Cmmm", "property": "phonon spectrum", "method": {"name": "harmonic phonons by finite displacements in r²SCAN", "program": "The DFT code for the forces and phonopy 4.13 for the interpolation, with our own scripts for the force constants and sums", "known_error": "In our tests on crystals that r²SCAN makes magnetic metals, the highest optical frequency at Γ, without any longitudinal shift, was typically 4% from the measured one and at worst 19% (12 crystals), but it gave a stable ferromagnet (hcp Co) a large imaginary mode in two programs."}, "notes": ["The force constants are from frozen waves at 12 distinct wavevectors, on a superlattice that is at least 10 Å across.", "Its magnetic state has less symmetry than its space group, as has any distortion that comes with it, which can split modes, and where it makes two kinds of one named point, the softer is listed.", "The electrons are smeared by 0.15 eV, which weakens any anomaly that comes from the Fermi surface.", "The sums over the modes are given whether or not the crystal survives to each temperature, and leave out anharmonicity, thermal expansion, the electrons' part and the spins' part.", "The k-points can move a metal's low modes far: in our tests a denser mesh raised one by half in one metal, and made a large imaginary one real in another.", "An instability that the Fermi surface causes between the calculated wavevectors could be missed, as could a weak one to a uniform strain.", "The Debye temperature is that of a Debye spectrum with the same mean frequency, and can lie far from the usual one, which rests on the sound waves.", "The dispersion's lines are in the reciprocal axes of the conventional cell, and run from Γ up to the wave that doubles the primitive cell. A point with * is interpolated, which is least sure for the lowest branches, and can make a real mode imaginary.", "Wavevectors q are in the reciprocal axes of the conventional cell. After ≡ comes the shortest equivalent one.", "The remaining notes are on the crystal's structure and ground state.", "r²SCAN puts the magnetic metals Cr, Fe and Co too low in energy beside many of their compounds, so one that has been made can seem unstable, most of all where that element is among its competing phases.", "r²SCAN can give a metal moments that are too large, or that the real one lacks, and can choose the wrong order.", "r²SCAN's large moments on Mn made several metals' volumes over 5% too large in our tests."], "caution": "The crystal's structure or ground state is in some doubt; see the notes after the results.", "values": {"has_imaginary_modes": false, "highest_frequency_cm-1": 283, "optical_frequencies_at_gamma_cm-1": [109, 135, 147, 162, 193, 198, 198, 222, 224, 242, 252, 253, 254, 257, 273], "frequencies_at_zone_boundary_cm-1": {"q = (0, 0, 1/2)": [68, 118, 136, 145, 171, 175, 190, 193, 205, 206, 214, 215, 215, 217, 231, 234, 235, 258], "q = (1, 0, 0) ≡ (0, 1, 0)": [69, 78, 98, 111, 123, 134, 153, 171, 181, 203, 213, 222, 237, 248, 260, 262, 266, 283], "q = (1/2, 1/2, 1/2)": [83, 90, 113, 114, 130, 133, 175, 178, 184, 193, 197, 211, 248, 249, 252, 257, 269, 274], "q = (1/2, 1/2, 0)": [101, 126, 135, 143, 160, 173, 181, 190, 196, 203, 206, 206, 212, 219, 229, 236, 248, 259], "q = (1, 0, 1/2) ≡ (0, 1, 1/2)": [135, 139, 152, 164, 168, 168, 172, 179, 186, 187, 195, 206, 208, 226, 229, 237, 243, 278]}, "dispersion_cm-1": {"(ζ, 0, 0)": {"ζ = 0": [0, 0, 0, 109, 135, 147, 162, 193, 198, 198, 222, 224, 242, 252, 253, 254, 257, 273], "ζ = 1/4*": [95, 101, 101, 140, 153, 154, 161, 173, 179, 193, 198, 224, 235, 237, 241, 254, 262, 263], "ζ = 1/2": [104, 119, 136, 143, 172, 174, 178, 186, 195, 201, 202, 209, 218, 219, 228, 233, 254, 255], "ζ = 3/4*": [74, 79, 115, 123, 149, 161, 167, 181, 181, 204, 212, 226, 230, 237, 242, 248, 251, 266], "ζ = 1": [69, 78, 98, 111, 123, 134, 153, 171, 181, 203, 213, 222, 237, 248, 260, 262, 266, 283]}, "(0, ζ, 0)": {"ζ = 0": [0, 0, 0, 109, 135, 147, 162, 193, 198, 198, 222, 224, 242, 252, 253, 254, 257, 273], "ζ = 1/4*": [19, 28, 34, 108, 133, 150, 157, 195, 195, 200, 213, 228, 239, 250, 253, 256, 263, 273], "ζ = 1/2": [38, 55, 68, 102, 135, 144, 156, 185, 199, 201, 204, 233, 233, 248, 256, 259, 268, 275], "ζ = 3/4*": [56, 80, 89, 101, 127, 139, 161, 169, 189, 202, 210, 226, 236, 248, 258, 261, 267, 280], "ζ = 1": [69, 78, 98, 111, 123, 134, 153, 171, 181, 203, 213, 222, 237, 248, 260, 262, 266, 283]}, "(0, 0, ζ)": {"ζ = 0": [0, 0, 0, 109, 135, 147, 162, 193, 198, 198, 222, 224, 242, 252, 253, 254, 257, 273], "ζ = 1/8*": [22, 40, 53, 114, 140, 147, 167, 193, 197, 198, 222, 224, 240, 250, 250, 253, 257, 268], "ζ = 1/4*": [44, 78, 104, 121, 152, 153, 178, 182, 198, 202, 221, 223, 234, 241, 243, 248, 254, 257], "ζ = 3/8*": [61, 111, 120, 150, 165, 166, 166, 193, 199, 211, 217, 219, 224, 229, 234, 236, 240, 258], "ζ = 1/2": [68, 118, 136, 145, 171, 175, 190, 193, 205, 206, 214, 215, 215, 217, 231, 234, 235, 258]}}, "density_of_states": {"bin_width_cm-1": 20, "percent_of_modes": [0, 0, 1, 2, 4, 5, 8, 10, 11, 12, 11, 12, 15, 7, 0]}, "mean_frequency_cm-1": 187, "mean_frequency_by_element_cm-1": {"Mn": 185, "Fe": 200}, "debye_temperature_of_the_mean_frequency_K": 359, "widest_gap_cm-1": 0, "zero_point_energy_meV_per_atom": 34.8, "vibrational_free_energy_meV_per_atom": {"50 K": 35, "100 K": 32, "200 K": 17, "298 K": -9, "600 K": -131, "1000 K": -352}, "vibrational_entropy_J_per_K_mol_atoms": {"50 K": 1.8, "100 K": 8.2, "200 K": 20.8, "298 K": 29.7, "600 K": 46.5, "1000 K": 59.1}, "isochoric_heat_capacity_J_per_K_mol_atoms": {"50 K": 4.8, "100 K": 14.2, "200 K": 21.3, "298 K": 23.2, "600 K": 24.5, "1000 K": 24.8}, "isochoric_specific_heat_at_298_K_J_per_g_K": 0.421, "mean_on_site_force_constant_N_per_m": {"Mn": 120, "Fe": 142}, "rms_displacement_along_one_axis_at_298_K_Å": {"Mn": 0.081, "Fe": 0.075}, "rms_displacement_along_one_axis_at_0_K_Å": {"Mn": 0.044, "Fe": 0.042}, "rms_displacement_by_axis_at_298_K_Å": {"Mn": {"a": 0.085, "b": 0.081, "c": 0.075}, "Fe": {"a": 0.079, "b": 0.075, "c": 0.073}}}, "structure": {"cell": {"a": 3.213, "b": 12.061, "c": 4.183}, "sites": [["Mn", "2a", 0, 0, 0], ["Mn", "4i", 0, 0.3357, 0], ["Mn", "4j", 0, 0.1633, 0.5], ["Fe", "2c", 0.5, 0, 0.5]], "relaxed_in": "r²SCAN", "starting_structure": "a calculated one from the Alexandria database"}, "ground_state": {"method": "r²SCAN", "program": "dft", "energy_above_hull_meV_per_atom": 35, "magnetic_order": "antiferromagnetic"}, "notes_on_the_results": {"notes": ["The zone's boundary is listed only where a wave doubles the cell. The softest mode there has 84% of its kinetic energy on Mn and 16% on Fe, and moves the atoms mostly along b. Mn moves furthest.", "The spectrum has no gap wider than 6 cm⁻¹.", "The forces are those of its calculated antiferromagnetic order at 0 K.", "The remaining notes are on the crystal's structure and ground state.", "The crystal's relaxation moved far from the starting structure.", "In its magnetic order, a distortion shifts atoms by up to 0.04 Å, which is averaged out in the structure that is given."]}, "run_times": {"this_property": ["r²SCAN single point, 111 runs (spin-polarised): from 66 s (12 atoms, 560 k-points) to 36 min (48 atoms, 140 k-points) on 16 vCPUs, summing to 16 h.", "phonopy, phonon spectrum and thermal properties from given force constants (6 atoms): 2 s on 4 vCPUs (Intel Xeon).", "phonopy, phonon density of states from given force constants (6 atoms): 2 s on 4 vCPUs (Intel Xeon).", "phonopy, phonon dispersion from given force constants (6 atoms): 2 s on 4 vCPUs (Intel Xeon).", "Together these used 260 vCPU-hours."]}}